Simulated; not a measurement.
{"formula": "NiCo2O6", "space_group": "C2/m", "property": "relaxed structure and formation energy", "method": {"name": "r²SCAN+U+rVV10 (U = 2.4 eV on Ni and 2.3 eV on Co)", "program": "dft", "known_error": "On oxides and halides with a U in our tests, it missed measured formation enthalpies by 0.03 eV per atom and volumes by 2% on average. Its competing phases and elements may have used any of our builds. Put on one zero, their energies agreed within 0.13 meV per atom in nine of ten, but about one magnetic run in fifty ended in another state."}, "notes": ["A learned potential took the relaxation's first steps, and DFT finished it. No distortion of lower symmetry was looked for, except any that an order of spins or orbitals brings, so the crystal may be unstable against one.", "The hull is built from a list of measured and predicted phases of these elements, in the same method. Most of those were relaxed by a learned potential and then loosely by DFT, which in a few left the potential's cell as it was.", "The energies of the metals with a U, and of O₂, F₂ and Cl₂, each have a shift that is fitted to measured formation enthalpies.", "A label such as O1 counts that element's sites, in the structure's order.", "The formation energy is relative to Ni's fitted energy, Co's fitted energy and O₂'s fitted energy.", "Its gap is called direct or indirect in the zone of the magnetic cell, which is twice as large as the crystal's primitive cell and folds its bands.", "In our tests on oxides, the gap in r²SCAN with a U missed measured ones by 0.5 eV on average, and was about as often too wide as too narrow.", "r²SCAN+U+rVV10 can choose the wrong magnetic order, or give one to a crystal that really has none."], "caution": "Some of these results are doubtful; see the notes after them.", "values": {"formation_energy_eV_per_atom": -0.76, "energy_above_hull_meV_per_atom": 185, "band_gap_eV": 1.41, "gap_is_direct": false, "least_direct_gap_eV": 1.45, "density_g_per_cm3": 5.11, "volume_Å3_per_atom": 9.85, "magnetic_order": "antiferromagnetic", "kind_of_order_is_decided_in_this_method": true, "net_moment_μB_per_formula_unit": 0.0, "dimensions_of_bonding": 2, "is_polar": false, "nearest_neighbours_Å": {"Ni–O": 1.85, "Co–O": 1.86}, "neighbours": {"Ni": "6 O (2 at 1.85 and 4 at 1.86 Å) [NiO₆ octahedron, angles 83 to 97°]", "Co": "6 O (4 at 1.86 and 2 at 1.87 Å) [CoO₆ octahedron, angles 83 to 97°]", "O1": "1 Ni at 1.85 Å and 2 Co at 1.86 Å", "O2": "3 Co (2 at 1.86 and 1 at 1.87 Å)", "O3": "2 Ni at 1.86 Å and 1 Co at 1.87 Å"}, "shortest_distances_of_other_pairs_Å": {"Ni–Co": 2.79, "Ni–Ni": 2.79, "Co–Co": 2.79}, "lowest_mixture_of_other_formulas": [{"formula": "Co3O4", "space_group": "Fd-3m", "share_of_atoms": 0.518, "formation_energy_eV_per_atom": -1.294, "structure_is_from": "the Materials Project"}, {"formula": "O2", "share_of_atoms": 0.243}, {"formula": "Ni7O8", "space_group": "Fm-3m", "share_of_atoms": 0.238, "formation_energy_eV_per_atom": -1.155, "structure_is_from": "our own calculations"}], "energy_above_that_mixture_meV_per_atom": 185}, "structure": {"cell": {"a": 11.899, "b": 2.794, "c": 5.43, "beta": 100.81}, "sites": [["Ni", "2a", 0, 0, 0], ["Co", "4i", 0.3338, 0, 0.6668], ["O", "4i", 0.1575, 0, 0.1032], ["O", "4i", 0.1748, 0, 0.5633], ["O", "4i", 0.4928, 0, 0.7712]], "relaxed_in": "r²SCAN+U+rVV10 (U = 2.4 eV on Ni and 2.3 eV on Co)", "before_relaxation": {"source": "a calculated one from the Materials Project", "space_group": "C2/m", "cell": {"a": 12.581, "b": 2.827, "c": 5.743, "beta": 105}, "sites": [["Ni", "2a", 0, 0, 0], ["Co", "4i", 0.3338, 0, 0.6663], ["O", "4i", 0.1536, 0, 0.1112], ["O", "4i", 0.1788, 0, 0.5564], ["O", "4i", 0.4886, 0, 0.7786]]}}, "notes_on_the_results": {"notes": ["Through its 6 O, Ni shares edges with 2 Ni and 4 Co. Through its 6 O, Co shares edges with 2 Ni and 4 Co.", "The strongest bonds, judged by their lengths, form layers, and the shortest contact between those is O–O at 2.97 Å.", "Another structure of this formula, one from the Materials Project in space group Cmce, lies 3 meV per atom above the crystal, which counts as a tie, and has nearly the same volume.", "Occupations of the d shells' natural orbitals, out of 1 for each spin, with U = 2.3 eV on Co and 2.4 eV on Ni: Ni, 1.00, 0.99 × 2, 0.54, 0.53 in both spins; Co, majority 0.99 × 3, 0.55 × 2 and minority 0.99 × 2, 0.43, 0.42, 0.15.", "The electrons with a U may settle in several states, and this is the lowest that a search found in this cell."]}, "run_times": {"relaxation_and_ground_state": ["The learned potential PET-OMat, first guess at the structure, which DFT may not use (9 atoms): 7 s on 4 vCPUs (AMD EPYC).", "r²SCAN+U+rVV10 single point, 9 runs (9 atoms): from 8 s (120 k-points, light settings) to 37 s (96 k-points, spin-polarised) on 4 vCPUs (AMD EPYC), summing to 2.8 min.", "r²SCAN+U+rVV10 single point, 24 runs (spin-polarised, light settings): from 6 s (18 atoms, 36 k-points) to 19 s (18 atoms, 144 k-points) on 16 vCPUs (AMD EPYC), summing to 4.5 min.", "r²SCAN+U+rVV10 search for the lowest filling of the orbitals, 3 runs (spin-polarised, light settings): from 37 s (18 atoms, 18 k-points) to 2.6 min (9 atoms, 36 k-points) on 4 vCPUs (AMD EPYC), summing to 5.2 min.", "r²SCAN+U+rVV10 relaxation, 8 runs (spin-polarised): from 7 s (9 atoms, 120 k-points, 2 steps) to 26 s (18 atoms, 240 k-points, 2 steps) on 16 vCPUs (AMD EPYC), summing to 2.2 min.", "r²SCAN+U+rVV10 single point (9 atoms, 96 k-points, spin-polarised): 4.8 min on 4 vCPUs (AMD EPYC).", "r²SCAN+U+rVV10 single point with band energies, 3 runs (18 atoms, 240 k-points, spin-polarised): from 24 s (bands at 60 k-points) to 37 s (bands at 204 k-points) on 16 vCPUs (AMD EPYC), summing to 88 s.", "Together these used 3.0 vCPU-hours."]}}